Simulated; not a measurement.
{"series": "Ions by the loss of F from IrHₙF2, in the gas", "what_changes": "the number of H ligands, n", "about": "These values are gathered from the members' own records, and the series may have further members that aren't given here. A pair of members is compared in the methods that have both. The methods disagree on it if two put it in opposite orders, each by more than any stated margin, and it's otherwise too close to tell if one is within that margin. Signs are counted likewise. A percentage is null where the mean size is within the margin. Agreement between methods doesn't show that they're right.", "quantities": [{"quantity": "the threshold at 0 K of dissociative attachment, with the electron on what is lost, in eV", "methods_and_checks": ["A threshold is the least energy that an electron has to bring for the parts at rest, with no barrier or resonance calculated, and a negative one means that the step gives out energy. Single points in PySCF, in a triple-zeta basis with diffuse functions (quadruple zeta for CCSD(T)), on ωB97X-D3(BJ) structures, with a shared spin–orbit shift and, unless the value is vertical, zero-point energy. A member may never have been made. Each ion has the lowest form that any start reached. Other isomers weren't searched for, and may lie lower. Thresholds of attachment aren't checked against measurements."], "members": [{"member": "e⁻ + IrF2 → IrF + F⁻", "ωB97M-V": 1.58, "PBE0-D3(BJ)": 1.65, "r²SCAN-D4": 1.48, "B2GP-PLYP-D3(BJ)": 1.47, "CCSD(T)": 1.53}, {"member": "e⁻ + IrHF2 → IrHF + F⁻", "note": "The quartet of IrHF lies too close to its doublet to be sure of its spin.", "ωB97M-V": 1.36, "PBE0-D3(BJ)": 1.51, "r²SCAN-D4": 1.77, "B2GP-PLYP-D3(BJ)": 1.37, "CCSD(T)": 1.42}, {"member": "e⁻ + IrH2F2 → IrH2F + F⁻", "ωB97M-V": 0.8, "PBE0-D3(BJ)": 0.92, "r²SCAN-D4": 1.09, "B2GP-PLYP-D3(BJ)": 0.76, "CCSD(T)": 0.77}], "agreement": {"margin": 0.05, "all methods": {"on_each_member's_sign": {"agree": 3, "disagree": 0}, "on_each_pair's_order": {"agree": 2, "disagree": 1}}, "PBE0-D3(BJ) against ωB97M-V": {"on_each_member's_sign": {"agree": 3, "disagree": 0}, "on_each_pair's_order": {"agree": 3, "disagree": 0}, "mean_difference": 0.113, "mean_absolute_difference_as_percent_of_the_mean_size": 9.1, "mean_absolute_difference_in_changes_between_members_as_percent_of_their_mean_size": 10.3}, "r²SCAN-D4 against ωB97M-V": {"on_each_member's_sign": {"agree": 3, "disagree": 0}, "on_each_pair's_order": {"agree": 2, "disagree": 1}, "mean_difference": 0.2, "mean_absolute_difference_as_percent_of_the_mean_size": 21.4, "mean_absolute_difference_in_changes_between_members_as_percent_of_their_mean_size": 65.4}, "B2GP-PLYP-D3(BJ) against ωB97M-V": {"on_each_member's_sign": {"agree": 3, "disagree": 0}, "on_each_pair's_order": {"agree": 3, "disagree": 0}, "mean_difference": -0.0467, "mean_absolute_difference_as_percent_of_the_mean_size": 4.3, "mean_absolute_difference_in_changes_between_members_as_percent_of_their_mean_size": 15.4}, "CCSD(T) against ωB97M-V": {"on_each_member's_sign": {"agree": 3, "disagree": 0}, "on_each_pair's_order": {"agree": 3, "disagree": 0}, "mean_difference": -0.00667, "mean_absolute_difference_as_percent_of_the_mean_size": 3.7, "mean_absolute_difference_in_changes_between_members_as_percent_of_their_mean_size": 14.1}}}, {"quantity": "the threshold at 0 K of dissociative ionisation, in eV", "methods_and_checks": ["A threshold is the least energy that an electron has to bring for the parts at rest, with no barrier or resonance calculated, and a negative one means that the step gives out energy. Single points in PySCF, in a triple-zeta basis with diffuse functions (quadruple zeta for CCSD(T)), on ωB97X-D3(BJ) structures, with a shared spin–orbit shift and, unless the value is vertical, zero-point energy. A member may never have been made. Each ion has the lowest form that any start reached. Other isomers weren't searched for, and may lie lower. The check that follows covers only the members that are marked as within it. On 16 measured thresholds of dissociative ionisation (of halomethanes, three hydrides and three carbonyls), ωB97M-V is off by a mean of 0.25 eV (2.1%), which passes the limit of 3% that was set beforehand, as do its trends."], "members": [{"member": "e⁻ + IrF2 → IrF⁺ + F + 2 e⁻", "ωB97M-V": 14.26, "PBE0-D3(BJ)": 14.21, "r²SCAN-D4": 14.26, "B2GP-PLYP-D3(BJ)": 14.25, "CCSD(T)": 14.25}, {"member": "e⁻ + IrHF2 → IrHF⁺ + F + 2 e⁻", "ωB97M-V": 14.08, "PBE0-D3(BJ)": 14.06, "r²SCAN-D4": 14.36, "B2GP-PLYP-D3(BJ)": 14.14, "CCSD(T)": 14.16}, {"member": "e⁻ + IrH2F2 → IrH2F⁺ + F + 2 e⁻", "ωB97M-V": 13.61, "PBE0-D3(BJ)": 13.56, "r²SCAN-D4": 13.74, "B2GP-PLYP-D3(BJ)": 13.61, "CCSD(T)": 13.65}], "agreement": {"margin": 0.05, "all methods": {"on_each_member's_sign": {"agree": 3, "disagree": 0}, "on_each_pair's_order": {"agree": 2, "disagree": 1}}, "PBE0-D3(BJ) against ωB97M-V": {"on_each_member's_sign": {"agree": 3, "disagree": 0}, "on_each_pair's_order": {"agree": 3, "disagree": 0}, "mean_difference": -0.04, "mean_absolute_difference_as_percent_of_the_mean_size": 0.3, "mean_absolute_difference_in_changes_between_members_as_percent_of_their_mean_size": 4.6}, "r²SCAN-D4 against ωB97M-V": {"on_each_member's_sign": {"agree": 3, "disagree": 0}, "on_each_pair's_order": {"agree": 2, "disagree": 1}, "mean_difference": 0.137, "mean_absolute_difference_as_percent_of_the_mean_size": 1.0, "mean_absolute_difference_in_changes_between_members_as_percent_of_their_mean_size": 43.1}, "B2GP-PLYP-D3(BJ) against ωB97M-V": {"on_each_member's_sign": {"agree": 3, "disagree": 0}, "on_each_pair's_order": {"agree": 3, "disagree": 0}, "mean_difference": 0.0167, "mean_absolute_difference_as_percent_of_the_mean_size": 0.2, "mean_absolute_difference_in_changes_between_members_as_percent_of_their_mean_size": 10.8}, "CCSD(T) against ωB97M-V": {"on_each_member's_sign": {"agree": 3, "disagree": 0}, "on_each_pair's_order": {"agree": 3, "disagree": 0}, "mean_difference": 0.0367, "mean_absolute_difference_as_percent_of_the_mean_size": 0.3, "mean_absolute_difference_in_changes_between_members_as_percent_of_their_mean_size": 13.8}}}, {"quantity": "the threshold at 0 K of dissociative attachment, with the electron on what remains, in eV", "methods_and_checks": ["A threshold is the least energy that an electron has to bring for the parts at rest, with no barrier or resonance calculated, and a negative one means that the step gives out energy. Single points in PySCF, in a triple-zeta basis with diffuse functions (quadruple zeta for CCSD(T)), on ωB97X-D3(BJ) structures, with a shared spin–orbit shift and, unless the value is vertical, zero-point energy. A member may never have been made. Each ion has the lowest form that any start reached. Other isomers weren't searched for, and may lie lower. Thresholds of attachment aren't checked against measurements."], "members": [{"member": "e⁻ + IrF2 → IrF⁻ + F", "ωB97M-V": 3.31, "PBE0-D3(BJ)": 3.14, "r²SCAN-D4": 2.99, "B2GP-PLYP-D3(BJ)": 3.07, "CCSD(T)": 2.97}, {"member": "e⁻ + IrHF2 → IrHF⁻ + F", "ωB97M-V": 2.12, "PBE0-D3(BJ)": 2.22, "r²SCAN-D4": 2.46, "B2GP-PLYP-D3(BJ)": 2.1, "CCSD(T)": 2.12}, {"member": "e⁻ + IrH2F2 → IrH2F⁻ + F", "ωB97M-V": 1.86, "PBE0-D3(BJ)": 1.88, "r²SCAN-D4": 2.09, "B2GP-PLYP-D3(BJ)": 1.75, "CCSD(T)": 1.74}], "agreement": {"margin": 0.05, "all methods": {"on_each_member's_sign": {"agree": 3, "disagree": 0}, "on_each_pair's_order": {"agree": 3, "disagree": 0}}, "PBE0-D3(BJ) against ωB97M-V": {"on_each_member's_sign": {"agree": 3, "disagree": 0}, "on_each_pair's_order": {"agree": 3, "disagree": 0}, "mean_difference": -0.0167, "mean_absolute_difference_as_percent_of_the_mean_size": 4.0, "mean_absolute_difference_in_changes_between_members_as_percent_of_their_mean_size": 18.6}, "r²SCAN-D4 against ωB97M-V": {"on_each_member's_sign": {"agree": 3, "disagree": 0}, "on_each_pair's_order": {"agree": 3, "disagree": 0}, "mean_difference": 0.0833, "mean_absolute_difference_as_percent_of_the_mean_size": 12.2, "mean_absolute_difference_in_changes_between_members_as_percent_of_their_mean_size": 45.5}, "B2GP-PLYP-D3(BJ) against ωB97M-V": {"on_each_member's_sign": {"agree": 3, "disagree": 0}, "on_each_pair's_order": {"agree": 3, "disagree": 0}, "mean_difference": -0.123, "mean_absolute_difference_as_percent_of_the_mean_size": 5.1, "mean_absolute_difference_in_changes_between_members_as_percent_of_their_mean_size": 15.2}, "CCSD(T) against ωB97M-V": {"on_each_member's_sign": {"agree": 3, "disagree": 0}, "on_each_pair's_order": {"agree": 3, "disagree": 0}, "mean_difference": -0.153, "mean_absolute_difference_as_percent_of_the_mean_size": 6.3, "mean_absolute_difference_in_changes_between_members_as_percent_of_their_mean_size": 23.4}}}]}